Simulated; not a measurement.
{"formula": "Ba2YMoO6", "space_group": "P-1", "property": "surface energy and band edges", "of": {"face": "(1 -1 0)", "terminations": ["O, with YMoO2 at 0.18 Å beneath it as cut", "O, with 2 Ba at 0.11 Å beneath it as cut"]}, "method": {"name": "r²SCAN+U (U = 2.7 eV on Mo) on a slab", "program": "dft", "known_error": "Magnets with a gap are untested, and on ten faces of other crystals ionisation energies were on average 0.8 eV too low in r²SCAN and 0.4 eV off in HSE06, and up to 1.7 and 1.1 too low. No slab in those tests had a U."}, "notes": ["Those differ slightly, which adds to the error of any difference between the runs, and can by itself fail a check.", "The slab was started in the crystal's magnetic order, and no other was tried at the face.", "The band edges are the crystal's own, and leave out the face's states in the gap, which either side may hold.", "The moments are sizes, for each element's outermost atoms, however deep those lie. Each is within a sphere whose radius is about 0.4 of its atom's shortest bond, so a change in that bond at the face changes the value by that alone.", "The cut breaks 22.7 Ba–O (2.87 to 3.14 Å), 2.8 Mo–O (2.01 to 2.02 Å) and 2.8 Y–O (2.23 Å) bonds per nm², for the two new faces together.", "The slab's two sides differ, so its energy and stress are their means, and any pair of numbers is in the order of the terminations.", "The slab is bare and stoichiometric. A learned potential (PET-OMat) chose its cut and starting positions, from which r²SCAN+U relaxed it, with its middle held. A reconstruction may have been missed.", "The remaining notes are on the crystal's structure and ground state.", "The crystal's structure is within 0.1 Å of space group C2/m.", "The gap in r²SCAN+U may be too narrow, but a U on Mo or W can also open a gap in a crystal that is really a metal.", "r²SCAN+U can choose the wrong magnetic order, or give one to a crystal that really has none.", "A U can give moments to a compound with one d electron that really has none, as it does the metal SrVO₃, and VO₂, whose ions really pair.", "With a U, an order of the d orbitals can distort a crystal far more than it really does."], "caution": "Some of these results are doubtful; see the notes after them.", "structure": {"cell": {"a": 5.915, "b": 5.927, "c": 5.932, "alpha": 119.29, "beta": 119.25, "gamma": 91.13}, "sites": [["Ba", "2i", 0.249, 0.7485, 0.4977], ["Y", "1a", 0, 0, 0], ["Mo", "1e", 0.5, 0.5, 0], ["O", "2i", 0.2407, 0.7157, 0.9993], ["O", "2i", 0.2648, 0.2647, 0.5247], ["O", "2i", 0.2897, 0.2469, 0.9955]], "relaxed_in": "r²SCAN+U (U = 2.7 eV on Mo)", "starting_structure": "a calculated one from the Materials Cloud three-dimensional crystals database, as copied in the data set Massive Atomic Diversity", "slab": {"atoms": 200, "thickness_A": 21.1, "surface_cell": {"a": 5.93, "b": 23.74, "gamma": 91.4}}}, "values": {"mean_surface_energy_J_per_m2": 1.01, "ionisation_energy_eV": [4.05, 2.44], "electron_affinity_eV": [3.15, 1.54], "filled_surface_states_above_valence_top_eV": 0.16, "mean_tensile_surface_stress_averaged_over_directions_N_per_m": 0.8, "outer_atoms_move_out_from_slab_middle_A": [{"O": 0.07}, {"O": -0.04}], "moment_within_spheres_of_topmost_atoms_μB": [{"Mo": 0.48}, {"Mo": 0.51}], "their_moment_within_spheres_in_the_crystal_μB": [{"Mo": 0.52}, {"Mo": 0.52}]}, "ground_state": {"method": "r²SCAN+U", "program": "dft", "energy_above_hull_meV_per_atom": 0, "magnetic_order": "antiferromagnetic"}, "notes_on_the_results": {"notes": ["A calculation of the band edges in HSE06 failed.", "In the slab's middle, the orbitals that have a U started from the crystal's own filling. Near its faces they went on from a thinner slab's, which had started from that too. The free atoms were slightly shaken. Some or all of the outer Mo ions ended in another filling than the crystal's. The outer ions' other fillings weren't searched, and one may lie lower.", "The remaining notes are on the crystal's structure and ground state.", "The crystal's relaxation began in space group Fm-3m with 10 atoms in the primitive cell, and didn't keep that symmetry.", "Against the structure on which the magnetic orders were first compared, the lowest one's relaxation strains the crystal by up to 1.5% and shifts atoms by up to 0.20 Å."]}, "run_times": {"this_property": ["The learned potential PET-OMat, first guess at the structure, which DFT may not use (40 atoms): 16 s on 4 vCPUs (AMD EPYC).", "The learned potential PET-OMat, screening and relaxations of candidate slabs, 5 runs: from 8 s (at most 96 atoms) to 13 min (at most 200 atoms, 11 faces) on 16 vCPUs (AMD EPYC), summing to 21 min.", "r²SCAN+U single point, 8 runs (spin-polarised, cell with vacuum): from 9.4 min (200 atoms, 9 k-points) to 63 min (120 atoms, 60 k-points) on 32 vCPUs, summing to 2.5 h.", "r²SCAN+U single point, 8 runs (spin-polarised): from 42 s (40 atoms, 60 k-points) to 6.3 min (120 atoms, 9 k-points, cell with vacuum) on 16 vCPUs (AMD EPYC), summing to 25 min.", "r²SCAN+U relaxation in a fixed cell, 6 runs (spin-polarised): from 3.7 min (40 atoms, 72 k-points, 6 steps) to 21 min (80 atoms, 12 k-points, cell with vacuum, 14 steps) on 16 vCPUs (AMD EPYC), summing to 58 min.", "r²SCAN+U relaxation in a fixed cell, 4 runs (spin-polarised, cell with vacuum): from 8.9 min (200 atoms, 4 k-points, 7 steps) to 23 min (80 atoms, 28 k-points, 9 steps) on 32 vCPUs (AMD EPYC), summing to 57 min.", "r²SCAN+U single point with band energies, 2 runs (200 atoms, bands at 14 k-points, spin-polarised, cell with vacuum): 15 min (9 k-points) and 19 min (10 k-points) on 32 vCPUs (AMD EPYC).", "r²SCAN+U single point with band energies, 2 runs (40 atoms, bands at 1 k-point, spin-polarised): 17 s (12 k-points) and 42 s (40 k-points) on 16 vCPUs (AMD EPYC).", "HSE06 single point with band energies (40 atoms, 12 k-points, bands at 3 k-points, spin-polarised): 2.0 min on 32 vCPUs (AMD EPYC).", "PBEsol+U single point, 2 runs (40 atoms, 6 k-points, spin-polarised): 23 s each on 4 vCPUs (AMD EPYC).", "PBEsol+U search for the lowest filling of the orbitals (40 atoms, 6 k-points, spin-polarised, light settings): 8.2 min on 4 vCPUs (AMD EPYC).", "HSE06 single point with band energies (40 atoms, 12 k-points, bands at 3 k-points, spin-polarised): 11 min on 32 vCPUs (AMD EPYC).", "HSE06 single point (120 atoms, 4 k-points, spin-polarised, cell with vacuum): 11 h on 32 vCPUs (Intel Xeon).", "r²SCAN+U relaxation in a fixed cell (80 atoms, 12 k-points, spin-polarised, cell with vacuum, 13 steps): 2.8 h on 16 vCPUs (AMD EPYC).", "HSE06 single point, with its SCF unconverged, 2 runs (120 atoms, 3 k-points, spin-polarised, cell with vacuum): 67 min to 2.9 h each on 32 vCPUs (Intel Xeon).", "Together these used 677 vCPU-hours.", "These runs were for 5 cuts of its faces together."]}}